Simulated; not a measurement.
{"formula": "MnFe4Ru", "space_group": "F-43m", "property": "optical response and colour of a metal", "method": {"name": "r²SCAN", "program": "dft", "known_error": "In our tests on 21 metals, its reflectance near 633 nm missed the measured one by 4 percentage points in the median, but by 19 to 28 in copper, TiN and AuAl₂, and in an earlier test by 38 in VN."}, "notes": ["The spectrum is that of independent particles, without local fields or spin–orbit coupling. The free electrons' damping isn't calculated, but taken as 0.1 eV. The transitions between bands are smeared by 0.1 eV, and their lifetimes, which would smooth peaks and dips, are left out.", "A reflectance is a flat surface's at normal incidence, and the colour is that of its mirror reflection in daylight. They and ε are means over polarisations. The film is free-standing and has that mean ε, and the sunlight is AM1.5G. The sphere is far smaller than the wavelength, and a value for a range is a mean over photon energy. The dip is the lowest clear local minimum from 390 to 750 nm, and its place is only rough.", "These are the figures of the magnetic order that is given, and can change much with that order. The plasma energy and colour can be far off if the moments are false.", "The lowest plasmon is taken as the first energy at which ε₁ rises through zero with an ε₂ under 2, or under 5 if that zero is sharp.", "The remaining notes are on the crystal's structure and ground state.", "r²SCAN puts the magnetic metals Cr, Fe and Co too low in energy beside many of their compounds, so one that has been made can seem unstable, most of all where that element is among its competing phases.", "r²SCAN can give a metal moments that are too large, or that the real one lacks, and can choose the wrong order."], "caution": "The crystal's structure or ground state is in some doubt; see the notes after the results.", "structure": {"cell": {"a": 6.731}, "sites": [["Mn", "4a", 0, 0, 0], ["Fe", "16e", 0.6241, 0.6241, 0.6241], ["Ru", "4c", 0.25, 0.25, 0.25]], "relaxed_in": "r²SCAN", "starting_structure": "a calculated one from the Alexandria database"}, "values": {"unscreened_plasma_energy_of_free_electrons_eV": 3.37, "lowest_plasmon_eV": null, "interband_onset_eV": null, "reflectance_percent": {"450 nm": 59, "550 nm": 57, "633 nm": 56, "650 nm": 56}, "permittivity_at_633_nm": {"ε1": 3.6, "ε2": 27}, "dip_in_reflectance": {"wavelength_nm": 690, "reflectance_percent": 55}, "interband_ε2": {"0.5 eV": 35, "0.75 eV": 82, "1 eV": 71, "1.25 eV": 51, "1.5 eV": 29, "2 eV": 27, "3 eV": 22, "5 eV": 7.1}, "colour_CIELAB": {"L*": 80, "a*": 0, "b*": -1, "C*": 1}, "sunlight_absorbed_by_an_opaque_piece_percent": 37, "daylight_through_a_10_nm_film_percent": 16, "absorption_of_a_small_sphere_in_water_um2_per_um3": {"400 to 700 nm": 10, "700 to 1350 nm": 4.0}, "mean_interband_ε2_from_800_to_2500_nm": 59}, "ground_state": {"method": "r²SCAN", "program": "dft", "energy_above_hull_meV_per_atom": 151, "magnetic_order": "ferrimagnetic", "kind_of_order_is_decided_in_this_method": false}, "notes_on_the_results": {"notes": ["The mean ε₁ first rises through zero at 0.37 eV, but with an ε₂ of 42 that is too damped to count as a plasmon. The mean ε has no plasmon up to 24 eV.", "Up to 8 eV, the mean ε₂ of the transitions between bands has a local peak of 89 at 0.8 eV. It is already over 1 at 0.3 eV, the lowest energy that is looked at, so no onset is given.", "The absorption of a small sphere of it in water has no strong, clear peak between 0.5 and 5 eV, but rises to 66 μm² per μm³ by 5 eV. The sphere's plasmon needs ε₁ near −3.5 and a small ε₂.", "The remaining notes are on the crystal's structure and ground state.", "The magnetic order is undecided, since the lowest states are too close to rank with confidence.", "The ground state leaves out spin–orbit coupling, which is strong on Ru, and can change or remove the moments, and with them the order and any gap."]}, "run_times": {"this_property": ["r²SCAN single point with independent-particle optics (6 atoms, 11×11×11 k-mesh, 107 bands, k·p interpolation between the k-points, spin-polarised): 1.8 min on 4 vCPUs (Intel Xeon)."]}}